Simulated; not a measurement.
{"formula": "CsK(H6TeO6)(SO4)", "space_group": "P2_1/c", "property": "a calculation that gave no result", "of": {"calculation": "Bader's analysis"}, "method": {"name": "Bader's analysis, for the crystal as relaxed in r²SCAN", "program": "dft"}, "notes": ["The remaining notes are on the crystal's structure and ground state.", "The gap in r²SCAN is typically 20 to 30% too narrow, by our tests."], "structure": {"cell": {"a": 12.594, "b": 6.574, "c": 15.12, "beta": 126.33}, "sites": [["Cs", "4e", 0.002, 0.2215, 0.1361], ["K", "4e", 0.4673, 0.2081, 0.3489], ["H", "4e", 0.0512, 0.2362, 0.4305], ["H", "4e", 0.2509, 0.5155, 0.8824], ["H", "4e", 0.2541, 0.036, 0.8677], ["H", "4e", 0.2942, 0.5631, 0.6078], ["H", "4e", 0.3115, 0.5186, 0.1416], ["H", "4e", 0.476, 0.7007, 0.4119], ["Te", "4e", 0.2891, 0.2421, 0.5167], ["S", "4e", 0.2238, 0.7474, 0.2292], ["O", "4e", 0.091, 0.7005, 0.1982], ["O", "4e", 0.1296, 0.2422, 0.007], ["O", "4e", 0.1963, 0.115, 0.8789], ["O", "4e", 0.2243, 0.7335, 0.1311], ["O", "4e", 0.2371, 0.5144, 0.9404], ["O", "4e", 0.2632, 0.5445, 0.7753], ["O", "4e", 0.3202, 0.5971, 0.3129], ["O", "4e", 0.358, 0.0131, 0.1028], ["O", "4e", 0.3709, 0.0925, 0.6519], ["O", "4e", 0.4469, 0.2304, 0.5238]], "relaxed_in": "r²SCAN", "starting_structure": "a calculated one from the Materials Project"}, "ground_state": {"method": "r²SCAN", "program": "dft", "energy_above_hull_meV_per_atom": 0, "magnetic_order": "none"}, "notes_on_the_results": {"notes": ["The DFT code has no result, since this run didn't finish.", "The remaining notes are on the crystal's structure and ground state.", "The crystal's relaxation began in space group Pc with 80 atoms in the primitive cell, and ended within 0.03 Å of the higher symmetry of space group P2_1/c."]}, "run_times": {"this_calculation": ["r²SCAN single point with Bader charges, stopped by an error, 3 runs (80 atoms, 36 k-points): 2.4 to 8.0 min each on 16 vCPUs (AMD EPYC), summing to 13 min."]}}